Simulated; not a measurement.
{"formula": "Fe3Ir", "space_group": "Immm", "property": "magnetocrystalline anisotropy and orbital moments", "method": {"name": "r²SCAN with spin–orbit coupling, in the projected form, by second variation, summed by tetrahedra", "program": "dft", "known_error": "On 20 ferromagnetic metals in our tests, given their measured structures and orders, it had the measured easy direction for 16 and the anisotropy constant within a factor of two for 10, but another order can reverse its sign. r²SCAN has no unique form for spins that can tilt. On 60 random magnets with small cells, in the DFT code but with smearing, older PAW data and coarser k-meshes, the spin–orbit part in its multicollinear form, which we trust less, differed from the projected form's by a median of 21%, and had the other sign for 6. In the projected form, second variation came within 10% of self-consistent runs for 56 of the 58 of those that had both."}, "notes": ["These values belong to the calculated collinear order, which may well not be the real one, and another order would have others.", "The anisotropy field is 2K/M, the magnetic hardness is √(K/μ₀M²), and the bound on the energy product is for a coercivity as large as that field.", "With so heavy an element, second variation can be a third off a self-consistent result.", "The anisotropy is for 0 K, and includes the dipolar energy. We haven't tested the orbital moments against measurements.", "An element's sites are numbered as they come in the structure.", "The remaining notes are on the crystal's structure and ground state.", "r²SCAN puts the magnetic metals Cr, Fe and Co too low in energy beside many of their compounds, so one that has been made can seem unstable, most of all where that element is among its competing phases.", "The magnetic orders were compared without spin–orbit coupling, which is strong on Ir, and can change which is lowest.", "r²SCAN can give a metal moments that are too large, or that the real one lacks, and can choose the wrong order."], "values": {"anisotropy_constant_MJ_per_m3": 7.88, "anisotropy_energy_meV_per_magnetic_atom": 0.83, "easy_axis": "c", "hard_axis": "a", "direction_is_clear_of_the_k_point_error": true, "anisotropy_field_T": 9.1, "magnetic_hardness_parameter": 1.44, "bound_on_the_energy_product_kJ_per_m3": 948, "spin_magnetisation_T": 2.18, "orbital_moments_μB": {"spins along c": {"Fe1": 0.113, "Fe2": 0.063, "Ir": 0.08}, "spins along b": {"Fe1": 0.068, "Fe2": 0.086, "Ir": 0.092}}}, "structure": {"cell": {"a": 2.918, "b": 4.172, "c": 8.342}, "sites": [["Fe", "2a", 0, 0, 0], ["Fe", "4j", 0.5, 0, 0.2464], ["Ir", "2c", 0.5, 0.5, 0]], "relaxed_in": "r²SCAN", "starting_structure": "a calculated one from the Alexandria database"}, "ground_state": {"method": "r²SCAN", "program": "dft", "energy_above_hull_meV_per_atom": 7, "magnetic_order": "ferromagnetic"}, "notes_on_the_results": {"notes": ["Spin–orbit coupling is added to the collinear state by second variation. In r²SCAN the spin moments within atomic spheres are Fe1 3.01, Fe2 3.02, Ir 0.84 μB. The magnetic atoms are taken to be those of Fe1 and Fe2.", "The easiest direction is c. Spins along b cost 0.83 meV per magnetic atom more, and along a, the hardest, 1.27. The barrier between the first two is K = 7.88 MJ/m³, to within about 0.33 from the k-points and how they are summed.", "In meV per magnetic atom, the energy along b less that along c is made of +0.84 from spin–orbit coupling in second variation with smearing, −0.01 from removing the smearing and +0.00 from the dipolar fields between the atoms (without a sample's shape). Half the change in each element's spin–orbit energy is Fe −0.06, Ir +0.85. That splits what two elements cause together equally between them, and would add up to the first part if second order were exact.", "Orbital moments are means over a site's atoms, projected on orthogonalised (Löwdin) atomic orbitals, in second variation, and positive where parallel to the atom's spin.", "The dipolar part is summed over the spin density of the run without spin–orbit coupling. It leaves out each atom's field on itself, taking an atom to be all the points that lie nearest to it.", "In its projected form, r²SCAN sees the spin density only along the direction that is being tested, so a tilt of the spins away from that direction has no exchange field.", "The finest k-mesh has 7,776 points. The directions' energies are summed on it by tetrahedra, which have no smearing but converge more slowly with the k-mesh. The density, the spin and orbital moments and the elements' shares have a Gaussian smearing of 0.1 eV. The PAW data and the cutoff, of 627 eV, are the defaults of the DFT code.", "The remaining notes are on the crystal's structure and ground state.", "The crystal lies 7 meV per atom above another structure of this formula, one built by analogy with a form of Fe₃Co, in space group P4/mmm."]}, "run_times": {"this_property": ["r²SCAN single point (4 atoms, 972 k-points, spin-polarised): 30 s on 4 vCPUs (Intel Xeon).", "NumPy and SciPy, dipolar sum over the spin density: 1 s on 4 vCPUs (Intel Xeon).", "r²SCAN single point with force-theorem magnetic anisotropy, continued from the converged state (4 atoms, 972 k-points, 7,776-point k-mesh for the non-self-consistent bands, spin-polarised): 3.5 min on 4 vCPUs (Intel Xeon).", "Together these used 16 vCPU-minutes."]}}